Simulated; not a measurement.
{"formula": "Mg2TiO4", "space_group": "P4_122", "property": "point defect", "of": {"defect": "interstitial H"}, "method": {"name": "DD-RSH-CAM supercell at one k-point, with the atoms held where r²SCAN left them after a search in PBEsol, and corrected for its size", "program": "Our DFT code for the hybrid's energies, with VASP 6.6.1 for the search and the defect's orbitals, our DFT code for the band gap and the permittivities, and pydefect 0.10.1 for the correction", "known_error": "This sort of defect wasn't checked systematically, but donors' levels deeper than 0.1 eV were 0.4 eV from measured ones on average, and anion vacancies' 0.2 eV. Those checks against measurement, and any on this hybrid's levels in the notes, took its energies from VASP, and weren't repeated with our DFT code's, which are used here."}, "notes": ["Charges from +1 to −1 were calculated, in a supercell of 112 atoms whose images lie 11.9 Å apart. There, at one mean-value k-point, away from Γ, VASP relaxed twelve defect structures with PBEsol, and then, with r²SCAN, the best at each charge that the defect held. A relaxation stops, often at its first step in the second functional, once it is predicted to gain under 4 meV more in the first or 8 meV in the second, and that gain is counted. One that runs out of steps may have up to 50 meV left. The size correction (after Kumagai and Oba) uses a static permittivity of 13.0 to 18.7 by axis.", "Only its likeliest places were calculated, so a lower one may have been missed. Only the nearest neighbours are listed, so longer bonds may be left out.", "The remaining notes are on the crystal's structure and ground state.", "In a wide-gap oxide of Ti, V, Nb, Ta, Mo or W, the gap in r²SCAN is typically 0 to 15% below the measured edge of absorption, by our tests."], "caution": "Some of these results are doubtful; see the notes after them.", "structure": {"cell": {"a": 5.978, "c": 8.396}, "sites": [["Mg", "4a", 0, 0.2485, 0], ["Mg", "4c", 0.2521, 0.2521, 0.375], ["Ti", "4b", 0.5, 0.2365, 0], ["O", "8d", 0.0266, 0.2627, 0.7523], ["O", "8d", 0.2607, 0.4831, 0.9834]], "relaxed_in": "r²SCAN", "starting_structure": "a calculated one from the Materials Cloud three-dimensional crystals database, as copied in the data set Massive Atomic Diversity"}, "values": {"host_band_gap_eV": 7.11, "stable_charges": [1, 0, -1], "transition_levels": [{"charges": "+1/0", "above_valence_band_eV": 5.05, "below_conduction_band_eV": 2.06}, {"charges": "0/-1", "above_valence_band_eV": 6.81, "below_conduction_band_eV": 0.31}]}, "ground_state": {"method": "r²SCAN", "program": "our DFT code", "energy_above_hull_meV_per_atom": 5, "magnetic_order": "none"}, "notes_on_the_results": {"notes": ["VASP then ran DD-RSH-CAM on four of the defect's structures and on the perfect cell, with the atoms held. Those are the states that were stable in r²SCAN or might become so, and the hybrid hasn't tested any other charge. The valence-band top is the perfect cell's highest level, moved by r²SCAN's step from its k-point to the true top, and the gap of 7.1 eV is DD-RSH-CAM's by our DFT code. DD-RSH-CAM's share of exact exchange falls from 100% at short range to 26% at long range, which is the inverse of the crystal's electronic permittivity, and is half way between at 0.3 Å. Where a band edge is made of d levels whose shell isn't full, DD-RSH-CAM's gap can be far too wide: by 1 to 3 eV in the monoxides from MnO to NiO (Liu et al., 2020, J. Phys.: Condens. Matter 32, 015502). In our tests it is 0.7 eV too wide in TiO₂, whose shell is empty, and in LiCoO₂, whose cobalt has no moment, it is 6.5 eV where HSE06 gives 4.2. Our DFT code then ran each of VASP's DD-RSH-CAM supercells again, with its own PAW files, starting from VASP's spins, and sought no other spin. The hybrid's energies and forces, the potentials for its size corrections and the perfect cell's levels are all our DFT code's. VASP's runs give only the shapes and heights of the defect's orbitals, which decide whether a state counts, and the atoms' shares of the spin.", "As the Fermi level rises through the gap, the defect's charge goes from +1 to 0, then −1. (+1/0) lies 5.05 eV above the valence-band top and 2.06 eV below the conduction-band bottom. (0/−1) lies 6.81 eV above the valence-band top and 0.31 eV below the conduction-band bottom.", "Counting from the valence-band top, the study from r²SCAN's energies, in HSE06's gap of 5.2 eV, has (+1/0) at 3.97 eV; (0/−1) unsettled at 5.19 eV. That puts (+1/0) 1.26 eV below HSE06's conduction-band bottom. That study's energy at a charge of 0 isn't plain r²SCAN's, whose self-interaction tends to spread a carrier. The trapped electron's energy is taken from its orbital, as calculated in the same structure without that carrier. That study's figures are by VASP.", "At a charge of +1, it has 1 O at 0.98 Å. At a charge of 0, with one unpaired electron and 92% of the atoms' spin on one Ti, it has 1 O at 0.99 Å. At a charge of −1, it has 1 Ti at 1.66 Å, 1 Mg at 1.92 Å and 1 O at 1.97 Å.", "At a charge of 0, DD-RSH-CAM leaves a force of 0.8 eV/Å, net of any in the perfect cell, on an atom, so that state might gain up to some tenths of an eV by relaxing. With self-interaction taken out, the study in r²SCAN traps an electron 1.26 eV from the conduction-band bottom, at a charge of 0. Methods can differ by half an eV or more on such a carrier, even on one structure.", "In the study in r²SCAN, the last electron at a charge of −1 is bound hardly more deeply, if at all, than one that traps itself in the perfect crystal, which gains 0.72 eV with its self-interaction avoided. So it may belong or pass to the host, and that charge may not be stable."]}, "run_times": {"this_property": ["Our DFT code, r²SCAN DFPT permittivity and Born charges with their ground state (28 atoms, 36 k-points, further k-points of its own for the field's response): 17 s on 16 vCPUs (Intel Xeon).", "Our DFT code, RPA@r²SCAN dielectric matrix at one q-point with its ground state (28 atoms, 2 k-points, 1,252 empty bands, 150 eV screening cutoff): 34 s on 16 vCPUs (AMD EPYC).", "Our DFT code, DD-RSH-CAM single point (28 atoms, 32 k-points): 76 s on 16 vCPUs (AMD EPYC).", "Our DFT code, r²SCAN single point (28 atoms, 36 k-points): 13 s on 4 vCPUs (AMD EPYC).", "Our DFT code, HSE06 single point (28 atoms, 32 k-points): 52 s on 16 vCPUs (AMD EPYC).", "Our DFT code, r²SCAN single point with band energies (28 atoms, 64 k-points, bands at 4 k-points): 22 s on 4 vCPUs (AMD EPYC).", "Our DFT code, r²SCAN DFPT Γ-point phonons, permittivity and Born charges with their ground state (28 atoms, 36 k-points, further k-points of its own for the field's response): 76 s on 16 vCPUs (AMD EPYC).", "pydefect, finite-size charge corrections, 20 runs: 2 to 3 s each on 4 vCPUs, summing to 46 s.", "Our DFT code, DD-RSH-CAM single point of a supercell, 5 runs (1 k-point): from 17 min (113 atoms) to 68 min (113 atoms, spin-polarised) on 4 vCPUs (Intel Xeon), summing to 3.2 h.", "Its runs, timed or not, include those on the perfect crystal, and the semilocal search for the defect's structures."]}}